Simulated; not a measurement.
{"formula": "Ti2Nb5", "space_group": "I4/mmm", "property": "relaxed structure and formation energy", "method": {"name": "r²SCAN", "program": "dft", "known_error": "On alloys and other crystals with few anions or none in our tests, it missed measured formation enthalpies by 0.05 eV per atom and volumes by 1.5% on average. Its competing phases and elements may have used any of our builds. Put on one zero, their energies agreed within 0.13 meV per atom in nine of ten, but about one magnetic run in fifty ended in another state."}, "notes": ["A learned potential took the relaxation's first steps, and DFT finished it. No distortion of lower symmetry was looked for, except any that an order of spins or orbitals brings, so the crystal may be unstable against one.", "The hull is built from a list of measured and predicted phases of these elements, in the same method. Most of those were relaxed by a learned potential and then loosely by DFT, which in a few left the potential's cell as it was.", "In our tests the cohesive energies of 22 transition metals missed by 0.4 eV per atom on average, and a compound carries its elements' errors in proportion.", "The states at the Fermi level are averaged over about 0.1 eV.", "A label such as Nb1 counts that element's sites, in the structure's order.", "The formation energy is relative to ω-Ti (lower in r²SCAN than its usual form) and bcc Nb.", "Our list of phases has no other structure of this formula, so none was compared.", "r²SCAN can give a metal moments that are too large, or that the real one lacks, and can choose the wrong order."], "caution": "Some of these results are doubtful; see the notes after them.", "values": {"formation_energy_eV_per_atom": 0.029, "energy_above_hull_meV_per_atom": 29, "cohesive_energy_eV_per_atom": 5.9, "band_gap_eV": 0.0, "states_at_fermi_level_per_eV_per_atom": 1.41, "unenhanced_sommerfeld_coefficient_mJ_per_K2_per_mol_of_atoms": 3.33, "density_g_per_cm3": 7.44, "volume_Å3_per_atom": 17.87, "magnetic_order": "antiferromagnetic", "kind_of_order_is_decided_in_this_method": true, "net_moment_μB_per_formula_unit": 0.0, "dimensions_of_bonding": 3, "is_polar": false, "nearest_neighbours_Å": {"Nb–Nb": 2.83, "Ti–Nb": 2.84}, "neighbours": {"Ti": "6 Nb (4 at 2.84, 1 at 3.23 and 1 at 3.32 Å) and 8 Ti (4 at 2.89 and 4 at 3.30 Å)", "Nb1": "14 Nb (8 at 2.87, 2 at 3.27 and 4 at 3.30 Å)", "Nb2": "9 Nb (4 at 2.83, 1 at 3.27 and 4 at 3.30 Å) and 5 Ti (4 at 2.84 and 1 at 3.32 Å)", "Nb3": "13 Nb (8 at 2.83 to 2.87 and 5 at 3.30 to 3.33 Å) and 1 Ti at 3.23 Å"}, "lowest_mixture_of_other_formulas": [{"formula": "Nb", "share_of_atoms": 0.714}, {"formula": "Ti", "share_of_atoms": 0.286}], "energy_above_that_mixture_meV_per_atom": 29}, "structure": {"cell": {"a": 3.3, "c": 22.97}, "sites": [["Ti", "4e", 0, 0, 0.287], ["Nb", "2a", 0, 0, 0], ["Nb", "4e", 0, 0, 0.1425], ["Nb", "4e", 0, 0, 0.4275]], "relaxed_in": "r²SCAN", "before_relaxation": {"source": "a calculated one from the Alexandria database", "space_group": "I4/mmm", "cell": {"a": 3.31, "c": 22.864}, "sites": [["Ti", "4e", 0, 0, 0.287], ["Nb", "2a", 0, 0, 0], ["Nb", "4e", 0, 0, 0.1442], ["Nb", "4e", 0, 0, 0.427]]}}, "notes_on_the_results": {"notes": ["The relaxed crystal is itself among the listed phases, one from Alexandria.", "In its magnetic order, a distortion strains the crystal by up to 1.3%, which is averaged out in the structure that is given."]}, "run_times": {"relaxation_and_ground_state": ["The learned potential PET-MAD, first guess at the structure, which DFT may not use (7 atoms): 13 s on 4 vCPUs (AMD EPYC).", "r²SCAN single point, 10 runs: from 6 s (7 atoms, 81 k-points, spin-polarised) to 60 s (14 atoms, 196 k-points, spin-polarised, light settings) on 4 vCPUs, summing to 4.4 min.", "r²SCAN single point, 6 runs (spin-polarised): from 14 s (14 atoms, 200 k-points, light settings) to 53 s (28 atoms, 144 k-points, light settings) on 16 vCPUs, summing to 3.1 min.", "r²SCAN relaxation, 3 runs (7 atoms, spin-polarised): from 31 s (1,024 k-points, 4 steps) to 55 s (288 k-points, 6 steps) on 4 vCPUs, summing to 2.0 min.", "r²SCAN relaxation, 2 runs (14 atoms, spin-polarised): 29 s (144 k-points, 6 steps) and 57 s (512 k-points, 5 steps) on 16 vCPUs (AMD EPYC).", "r²SCAN single point, 2 runs (spin-polarised, light settings): 48 s (14 atoms, 200 k-points) and 82 s (7 atoms, 400 k-points) on 4 vCPUs (AMD EPYC).", "r²SCAN single point with band energies (14 atoms, 512 k-points, bands at 152 k-points, spin-polarised): 56 s on 16 vCPUs (AMD EPYC).", "Together these used 2.1 vCPU-hours."]}}